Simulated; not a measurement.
{"formula": "LuCd3", "space_group": "Cmcm", "property": "relaxed structure and formation energy", "method": {"name": "r²SCAN", "program": "dft", "known_error": "On alloys and other crystals with few anions or none in our tests, it missed measured formation enthalpies by 0.05 eV per atom and volumes by 1.5% on average. Its competing phases and elements may have used one too. Put on one zero, their energies agreed within 0.13 meV per atom in nine of ten, but about one magnetic run in fifty ended in another state."}, "notes": ["A learned potential took the relaxation's first steps, and DFT finished it. No distortion of lower symmetry was looked for, except any that an order of spins or orbitals brings, so the crystal may be unstable against one.", "The hull is built from a list of measured and predicted phases of these elements, in the same method. Most of those were relaxed by a learned potential and then loosely by DFT, which in a few left the potential's cell as it was.", "The states at the Fermi level are averaged over about 0.1 eV.", "A label such as Cd1 counts that element's sites, in the structure's order.", "The formation energy is relative to hcp Lu (ferromagnetic in r²SCAN, unlike the real metal; the moments lower it by about 25 meV per atom) and hcp Cd."], "caution": "Some of these results are doubtful; see the notes after them.", "structure": {"cell": {"a": 7.135, "b": 10.553, "c": 4.77}, "sites": [["Lu", "4c", 0, 0.1291, 0.25], ["Cd", "4c", 0, 0.6782, 0.25], ["Cd", "8g", 0.2139, 0.4029, 0.25]], "relaxed_in": "r²SCAN", "before_relaxation": {"source": "a measured one from the Crystallography Open Database", "space_group": "Cmcm", "cell": {"a": 7.14, "b": 10.517, "c": 4.771}, "sites": [["Lu", "4c", 0, 0.1321, 0.25], ["Cd", "4c", 0, 0.6751, 0.25], ["Cd", "8g", 0.2129, 0.405, 0.25]]}}, "values": {"formation_energy_eV_per_atom": -0.253, "energy_above_hull_meV_per_atom": 0, "cohesive_energy_eV_per_atom": 2.14, "band_gap_eV": 0.0, "states_at_fermi_level_per_eV_per_atom": 0.38, "unenhanced_sommerfeld_coefficient_mJ_per_K2_per_mol_of_atoms": 0.89, "density_g_per_cm3": 9.47, "volume_Å3_per_atom": 22.45, "magnetic_order": "none", "dimensions_of_bonding": 3, "is_polar": false, "nearest_neighbours_Å": {"Cd–Cd": 2.96, "Lu–Cd": 3.13}, "neighbours": {"Lu": "12 Cd at 3.13 to 3.60 Å and 2 Lu at 3.62 Å", "Cd1": "8 Cd (4 at 2.96, 2 at 3.13 and 2 at 3.28 Å) and 4 Lu (2 at 3.13 and 2 at 3.60 Å) [distorted anticuboctahedron]", "Cd2": "7 Cd at 2.96 to 3.28 Å and 4 Lu (1 at 3.14, 2 at 3.16 and 1 at 3.27 Å)"}, "lowest_mixture_of_other_formulas": [{"formula": "LuCd2", "space_group": "P6/mmm", "share_of_atoms": 0.6, "formation_energy_eV_per_atom": -0.292, "structure_is_from": "the Materials Project"}, {"formula": "LuCd7", "space_group": "Cmcm", "share_of_atoms": 0.4, "formation_energy_eV_per_atom": -0.133, "structure_is_by_analogy": true}], "energy_above_that_mixture_meV_per_atom": -24}, "measured": ["Measured at an unlisted temperature: a = 7.140 Å, b = 10.517 Å and c = 4.771 Å (Bruzzone et al., Journal of the Less-Common Metals 30, 361, 1973; COD 1524111). The relaxed volume is 0.2% larger. In the measured cell, the relaxed fractional coordinates put every atom within 0.04 Å of its measured place.", "Measured: volume 22.39 Å³/atom (diffraction)."], "notes_on_the_results": {"notes": ["Learned potentials relaxed some other structures of this formula and put them higher, and DFT didn't calculate them, so one may still be lower. The nearest are in space groups P6_3/mmc and Fm-3m, and are estimated to lie about 10 and 25 meV per atom higher.", "The relaxed crystal is itself among the listed phases, one from the Materials Project, and the Materials Project or the COD lists a sample in its space group.", "No lower state came from starting with parallel or opposed spins."]}, "run_times": {"relaxation_and_ground_state": ["The learned potential PET-MAD, first guess at the structure, which DFT may not use (8 atoms): 10 s on 4 vCPUs (AMD EPYC).", "r²SCAN single point, 9 runs (8 atoms): from 11 s (192 k-points, light settings) to 29 s (192 k-points, spin-polarised, light settings) on 4 vCPUs (AMD EPYC), summing to 2.9 min.", "r²SCAN single point, 4 runs (16 atoms, spin-polarised, light settings): from 12 s (96 k-points) to 20 s (128 k-points) on 16 vCPUs (AMD EPYC), summing to 60 s.", "r²SCAN relaxation (8 atoms, 240 k-points, 6 steps): 11 s on 16 vCPUs (AMD EPYC).", "r²SCAN single point with band energies (8 atoms, 252 k-points, bands at 222 k-points): 14 s on 16 vCPUs (AMD EPYC).", "Together these used 35 vCPU-minutes."]}}